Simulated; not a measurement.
{"formula": "CaV0.875Ti0.125O3", "space_group": "Pnma", "property": "random alloy", "of": {"alloy": "CaV1-xTixO3", "x": 0.125}, "method": {"name": "r²SCAN+U (U = 1 eV on V and 1.4 eV on Ti) on a special quasirandom cell of 80 atoms, at 0 K and without the entropy of mixing; the gap is HSE06's without spin–orbit coupling, from that cell's highest filled level to its lowest empty one", "program": "The DFT code, and icet 4.0 for the arrangement", "known_error": "In our tests on seven magnetic oxides of Ti or V, HSE06's gap was 0.9 to 2.2 eV wider than the measured one."}, "notes": ["The gap is that of one small arrangement, whose outermost levels may lie on a few atoms, so it can differ in a larger cell.", "In our tests two codes' mixing energies differed by up to 1.3 meV per atom, which here would be 0.06 eV in the interaction parameter.", "HSE06 can hold up the moments of an open d shell, and open a false gap in a compound that is really a metal, or make a real gap far too wide.", "r²SCAN+U can choose the wrong magnetic order for an end member, or give one to a crystal that really has none.", "The cell holds only 2 Ti atoms, so it is a rough stand-in for a random alloy.", "The distances are means over each shared site's 6 nearest atoms.", "The formation energy is relative to fcc Ca, V's fitted energy, Ti's fitted energy and O₂'s fitted energy."], "caution": "Some of these results are doubtful; see the notes after them.", "structure": {"cell": {"a": 5.332, "b": 7.644, "c": 5.312}, "sites": [["Ca", "4c", 0.0365, 0.25, 0.495], [{"V": 0.875, "Ti": 0.125}, "4a", 0, 0, 0], ["O", "4c", 0.4833, 0.25, 0.5693], ["O", "8d", 0.2175, 0.5353, 0.7027]], "relaxed_in": "r²SCAN+U", "starting_structure": "one between the relaxed CaVO3 and CaTiO3, both begun in the structure of CaVO3, which is a calculated one from the Materials Project"}, "values": {"band_gap_eV": 1.77, "mixing_energy_meV_per_atom": 0.0, "interaction_parameter_eV_per_shared_site": -0.001, "formation_energy_eV_per_atom": -3.007, "net_spin_moment_μB_per_atom": null, "mean_sizes_of_spin_moments_in_atomic_spheres_μB": {"V": 0.75}, "density_g_per_cm3": 4.25, "volume_Å3_per_atom": 10.82, "volume_above_vegards_law_percent": 0.1, "mean_nearest_neighbour_distances_Å": {"V–O": 1.93, "Ti–O": 1.95}}, "ground_state": {"method": "r²SCAN+U", "program": "dft", "energy_above_hull_meV_per_atom": 3}, "notes_on_the_results": {"notes": ["Those differ slightly, which adds to the error of any difference between the runs, and can by itself fail a check.", "Among measured and predicted phases the hull is of CaVO3 (P2_1/c) and CaTiO3 (Pnma), and lies 3 meV per atom below the end members in this structure, from which the mixing energy is taken.", "The cell's spins were started in the antiferromagnetic order that was found for CaVO3, with its ions' orbitals filled as in the end members. No other start was tried, so a lower state may exist, and a real alloy's spins may be disordered. The mixing energy is taken from each end member's own lowest state, which for CaTiO3 has no moments.", "The cell's net moment of 0.03 μB per atom doesn't count as a value, since it depends on how this one arrangement shares the atoms between the two directions of spin.", "A U can give moments to a compound with one d electron that really has none, as it does the metal SrVO₃, and VO₂, whose ions really pair. An end member here has similarly small moments, so the alloy's values may share that doubt.", "The structure is the supercell's average, in CaVO3's symmetry, and the atoms lie up to 0.09 Å from its sites. A learned potential took the relaxation's first steps, and DFT finished it."]}, "run_times": {"this_property": ["r²SCAN+U single point, 5 runs (20 atoms): from 13 s (150 k-points, light settings) to 21 s (36 k-points, spin-polarised) on 4 vCPUs (AMD EPYC), summing to 77 s.", "r²SCAN+U single point, 22 runs (spin-polarised): from 10 s (20 atoms, 192 k-points, light settings) to 60 s (40 atoms, 96 k-points, light settings) on 16 vCPUs, summing to 9.4 min.", "r²SCAN+U search for the lowest filling of the orbitals, 2 runs (20 atoms, 18 k-points, spin-polarised, light settings): 15 s to 5.1 min each on 4 vCPUs (AMD EPYC).", "r²SCAN+U relaxation, 2 runs (20 atoms, spin-polarised): 18 s (96 k-points, 10 steps) and 42 s (200 k-points, 8 steps) on 16 vCPUs (AMD EPYC).", "r²SCAN+U single point with band energies, 3 runs (20 atoms, 200 k-points, spin-polarised): from 16 s (bands at 10 k-points) to 32 s (bands at 181 k-points) on 16 vCPUs (AMD EPYC), summing to 73 s.", "The learned potential PET-MAD, first guess at the structure, which DFT may not use (20 atoms): 13 s on 4 vCPUs (AMD EPYC).", "r²SCAN+U single point, 2 runs (20 atoms): 33 s (36 k-points, spin-polarised) and 49 s (200 k-points) on 4 vCPUs (Intel Xeon).", "r²SCAN+U relaxation (20 atoms, 36 k-points, 5 steps): 31 s on 4 vCPUs (Intel Xeon).", "r²SCAN+U relaxation (80 atoms, 3×3×3 k-mesh, spin-polarised, 7 steps): 15 min on 16 vCPUs (Intel Xeon).", "r²SCAN+U single point with band energies, 2 runs (20 atoms, 200 k-points): 17 s (bands at 72 k-points) and 21 s (bands at 36 k-points) on 16 vCPUs (Intel Xeon).", "The learned potential PET-OMat, relaxations of the shaken end members, with the choice of their supercell (80 atoms): 48 s on 4 vCPUs (AMD EPYC).", "icet and the learned potential PET-OMat, search for a special quasirandom structure, and its relaxation to start DFT from (80 atoms): 43 s on 4 vCPUs (AMD EPYC).", "r²SCAN+U relaxation, unconverged, 2 runs (80 atoms, 3×3×3 k-mesh, spin-polarised, 7 steps): 13 to 15 min each on 16 vCPUs (Intel Xeon).", "r²SCAN+U single point (80 atoms, 48 k-points, spin-polarised): 37 min on 16 vCPUs (Intel Xeon).", "r²SCAN+U single point with band energies, 2 runs (80 atoms, 48 k-points, spin-polarised): 39 min (bands at 120 k-points) and 56 min (bands at 66 k-points) on 16 vCPUs.", "HSE06 single point with band energies (80 atoms, 8 k-points, bands at 3 k-points, spin-polarised): 6.6 min on 32 vCPUs (Intel Xeon).", "Together these used 54 vCPU-hours.", "Its runs, timed or not, include those on its pure end members."]}}